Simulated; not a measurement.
{"formula": "Ta2Fe", "space_group": "I4/mmm", "property": "optical response and colour of a metal", "method": {"name": "r²SCAN", "program": "dft", "known_error": "In our tests on 21 metals, its reflectance near 633 nm missed the measured one by 4 percentage points in the median, but by 19 to 28 in copper, TiN and AuAl₂, and in an earlier test by 38 in VN."}, "notes": ["The spectrum is that of independent particles, without local fields or spin–orbit coupling. The free electrons' damping isn't calculated, but taken as 0.1 eV. The transitions between bands are smeared by 0.1 eV, and their lifetimes, which would smooth peaks and dips, are left out.", "A reflectance is a flat surface's at normal incidence, and the colour is that of its mirror reflection in daylight. They and ε are means over polarisations. The film is free-standing and has that mean ε, and the sunlight is AM1.5G. The sphere is far smaller than the wavelength, and a value for a range is a mean over photon energy. The dip is the lowest clear local minimum from 390 to 750 nm, and its place is only rough.", "These are the figures of the magnetic order that is given, and can change much with that order. The plasma energy and colour can be far off if the moments are false.", "The lowest plasmon is taken as the first energy at which ε₁ rises through zero with an ε₂ under 2, or under 5 if that zero is sharp. The strongest peak of energy loss can lie far higher. Over 8 eV ε₁ often grazes zero, so the plasmon can be many eV wide, and another zero could have counted. Its energy hasn't been tested against measurement.", "The remaining notes are on the crystal's structure and ground state.", "r²SCAN puts the magnetic metals Cr, Fe and Co too low in energy beside many of their compounds, so one that has been made can seem unstable, most of all where that element is among its competing phases.", "r²SCAN can give a metal moments that are too large, or that the real one lacks, and can choose the wrong order."], "values": {"unscreened_plasma_energy_of_free_electrons_eV": 4.64, "least_unscreened_plasma_energy_over_polarisations_eV": 3.9, "polarisation_of_plasmon_and_onset": "across c", "lowest_plasmon_eV": 21.38, "interband_onset_eV": null, "reflectance_percent": {"450 nm": 58, "550 nm": 58, "633 nm": 61, "650 nm": 61}, "permittivity_at_633_nm": {"ε1": -0.26, "ε2": 32}, "dip_in_reflectance": {"wavelength_nm": 480, "reflectance_percent": 55}, "interband_ε2": {"0.5 eV": 43, "0.75 eV": 38, "1 eV": 34, "1.25 eV": 39, "1.5 eV": 35, "2 eV": 31, "3 eV": 22, "5 eV": 12}, "plasmonic_quality_−ε1/ε2_at_633_nm": 0.01, "colour_CIELAB": {"L*": 81, "a*": 3, "b*": 1, "C*": 3}, "sunlight_absorbed_by_an_opaque_piece_percent": 39, "daylight_through_a_10_nm_film_percent": 16, "width_of_hyperbolic_range_eV": 0.0, "absorption_of_a_small_sphere_in_water_um2_per_um3": {"400 to 700 nm": 10, "700 to 1350 nm": 3.5}, "mean_interband_ε2_from_800_to_2500_nm": 38}, "structure": {"cell": {"a": 3.098, "c": 9.851}, "sites": [["Ta", "4e", 0, 0, 0.3446], ["Fe", "2a", 0, 0, 0]], "relaxed_in": "r²SCAN", "starting_structure": "a calculated one from the Alexandria database"}, "ground_state": {"method": "r²SCAN", "program": "dft", "energy_above_hull_meV_per_atom": 24, "magnetic_order": "ferromagnetic"}, "notes_on_the_results": {"notes": ["The free electrons' plasma energy is 4.64 eV (5.0 across c and 3.9 along c). The plasmon is given for light polarised across c, where the crystal conducts best. That polarisation's ε₁ first rises through zero at 0.85 eV, but with an ε₂ of 32 that is too damped to count as a plasmon. The lowest zero that is sharp, or has little loss, is the plasmon at 21.38 eV.", "For light polarised across c, the ε₂ of the transitions between bands is already over 1 at 0.3 eV, the lowest energy that is looked at, so no onset is given. A clear window, in which it stays under 1 just above the plasmon, is looked for only where the plasmon lies under 5 eV.", "The absorption of a small sphere of it in water has no strong, clear peak between 0.5 and 5 eV, but rises to 44 μm² per μm³ by 5 eV. The sphere's plasmon needs ε₁ near −3.5 and a small ε₂.", "From 0.55 eV to 0.85 eV, ε₁ is negative for one polarisation and positive for another, and that is the widest of several such stretches. But to count as hyperbolic it has to be larger in size than ε₂ in both, and no such range is 0.05 eV wide. Within that stretch it comes nearest at 0.81 eV, where ε is −3.5 + 33i across c and 5.4 + 57i along c."]}, "run_times": {"this_property": ["r²SCAN single point with independent-particle optics (3 atoms, 4,608 k-points, 54 bands, k·p interpolation between the k-points, spin-polarised): 92 s on 4 vCPUs (AMD EPYC)."]}}